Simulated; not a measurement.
{"series": "Ions by the loss of H from WHClₙ, in the gas", "what_changes": "the number of Cl ligands, n", "about": "These values are gathered from the members' own records, and the series may have further members that aren't given here. A pair of members is compared in the methods that have both. The methods disagree on it if two put it in opposite orders, each by more than any stated margin, and it's otherwise too close to tell if one is within that margin. Signs are counted likewise. A percentage is null where the mean size is within the margin. Agreement between methods doesn't show that they're right.", "quantities": [{"quantity": "the threshold at 0 K of dissociative attachment, with the electron on what is lost, in eV", "methods_and_checks": ["A threshold is the least energy that an electron has to bring for the parts at rest, with no barrier or resonance calculated, and a negative one means that the step gives out energy. Single points in PySCF, in a triple-zeta basis with diffuse functions (quadruple zeta for CCSD(T)), on ωB97X-D3(BJ) structures, with a shared spin–orbit shift and, unless the value is vertical, zero-point energy. A member may never have been made. Each ion has the lowest form that any start reached. Other isomers weren't searched for, and may lie lower. Thresholds of attachment aren't checked against measurements."], "members": [{"member": "e⁻ + WH → W + H⁻", "note": "The quintet of W lies too close to its septet to be sure of its spin.", "ωB97M-V": 2.11, "PBE0-D3(BJ)": 2.17, "r²SCAN-D4": 2.12, "B2GP-PLYP-D3(BJ)": 2.34, "CCSD(T)": 2.08}, {"member": "e⁻ + WHCl → WCl + H⁻", "ωB97M-V": 2.27, "PBE0-D3(BJ)": 2.31, "r²SCAN-D4": 2.28, "B2GP-PLYP-D3(BJ)": 2.46, "CCSD(T)": 2.24}, {"member": "e⁻ + WHCl2 → WCl2 + H⁻", "note": "The triplet of WCl2 lies too close to its quintet to be sure of its spin.", "ωB97M-V": 2.24, "PBE0-D3(BJ)": 2.3, "r²SCAN-D4": 2.27, "B2GP-PLYP-D3(BJ)": 2.43, "CCSD(T)": 2.23}, {"member": "e⁻ + WHCl3 → WCl3 + H⁻", "ωB97M-V": 2.06, "PBE0-D3(BJ)": 2.14, "r²SCAN-D4": 2.19, "B2GP-PLYP-D3(BJ)": 2.29, "CCSD(T)": 2.08}, {"member": "e⁻ + WHCl4 → WCl4 + H⁻", "ωB97M-V": 1.06, "PBE0-D3(BJ)": 1.25, "r²SCAN-D4": 1.25, "B2GP-PLYP-D3(BJ)": 1.37, "CCSD(T)": 1.19}, {"member": "e⁻ + WHCl5 → WCl5 + H⁻", "ωB97M-V": 0.47, "PBE0-D3(BJ)": 0.72, "r²SCAN-D4": 0.76, "B2GP-PLYP-D3(BJ)": 0.82, "CCSD(T)": 0.63}], "agreement": {"margin": 0.05, "all methods": {"on_each_member's_sign": {"agree": 6, "disagree": 0}, "on_each_pair's_order": {"agree": 13, "disagree": 0, "too_close_to_tell": 2}}, "PBE0-D3(BJ) against ωB97M-V": {"on_each_member's_sign": {"agree": 6, "disagree": 0}, "on_each_pair's_order": {"agree": 13, "disagree": 0, "too_close_to_tell": 2}, "mean_difference": 0.113, "mean_absolute_difference_as_percent_of_the_mean_size": 6.7, "mean_absolute_difference_in_changes_between_members_as_percent_of_their_mean_size": 11.6}, "r²SCAN-D4 against ωB97M-V": {"on_each_member's_sign": {"agree": 6, "disagree": 0}, "on_each_pair's_order": {"agree": 13, "disagree": 0, "too_close_to_tell": 2}, "mean_difference": 0.11, "mean_absolute_difference_as_percent_of_the_mean_size": 6.5, "mean_absolute_difference_in_changes_between_members_as_percent_of_their_mean_size": 16.2}, "B2GP-PLYP-D3(BJ) against ωB97M-V": {"on_each_member's_sign": {"agree": 6, "disagree": 0}, "on_each_pair's_order": {"agree": 13, "disagree": 0, "too_close_to_tell": 2}, "mean_difference": 0.25, "mean_absolute_difference_as_percent_of_the_mean_size": 14.7, "mean_absolute_difference_in_changes_between_members_as_percent_of_their_mean_size": 9.2}, "CCSD(T) against ωB97M-V": {"on_each_member's_sign": {"agree": 6, "disagree": 0}, "on_each_pair's_order": {"agree": 13, "disagree": 0, "too_close_to_tell": 2}, "mean_difference": 0.04, "mean_absolute_difference_as_percent_of_the_mean_size": 3.7, "mean_absolute_difference_in_changes_between_members_as_percent_of_their_mean_size": 11.6}}}, {"quantity": "the threshold at 0 K of dissociative ionisation, in eV", "methods_and_checks": ["A threshold is the least energy that an electron has to bring for the parts at rest, with no barrier or resonance calculated, and a negative one means that the step gives out energy. Single points in PySCF, in a triple-zeta basis with diffuse functions (quadruple zeta for CCSD(T)), on ωB97X-D3(BJ) structures, with a shared spin–orbit shift and, unless the value is vertical, zero-point energy. A member may never have been made. Each ion has the lowest form that any start reached. Other isomers weren't searched for, and may lie lower. The check that follows covers only the members that are marked as within it. On 16 measured thresholds of dissociative ionisation (of halomethanes, three hydrides and three carbonyls), ωB97M-V is off by a mean of 0.25 eV (2.1%), which passes the limit of 3% that was set beforehand, as do its trends."], "members": [{"member": "e⁻ + WH → W⁺ + H + 2 e⁻", "note": "The spin–orbit shift, which is only rough for a transition metal's ions, is 0.26 eV for this value.", "ωB97M-V": 10.45, "PBE0-D3(BJ)": 10.57, "r²SCAN-D4": 10.72, "B2GP-PLYP-D3(BJ)": 10.38, "CCSD(T)": 10.44}, {"member": "e⁻ + WHCl → WCl⁺ + H + 2 e⁻", "ωB97M-V": 10.94, "PBE0-D3(BJ)": 10.87, "r²SCAN-D4": 10.94, "B2GP-PLYP-D3(BJ)": 10.81, "CCSD(T)": 10.87}, {"member": "e⁻ + WHCl2 → WCl2⁺ + H + 2 e⁻", "ωB97M-V": 11.04, "PBE0-D3(BJ)": 10.9, "r²SCAN-D4": 10.87, "B2GP-PLYP-D3(BJ)": 10.86, "CCSD(T)": 10.93}, {"member": "e⁻ + WHCl3 → WCl3⁺ + H + 2 e⁻", "note": "The singlet of WCl3⁺ lies too close to its triplet to be sure of its spin.", "ωB97M-V": 11.13, "PBE0-D3(BJ)": 10.95, "r²SCAN-D4": 10.94, "B2GP-PLYP-D3(BJ)": 10.93, "CCSD(T)": 11.05}, {"member": "e⁻ + WHCl4 → WCl4⁺ + H + 2 e⁻", "ωB97M-V": 10.08, "PBE0-D3(BJ)": 9.93, "r²SCAN-D4": 9.89, "B2GP-PLYP-D3(BJ)": 9.86, "CCSD(T)": 10.04}, {"member": "e⁻ + WHCl5 → WCl5⁺ + H + 2 e⁻", "ωB97M-V": 10.06, "PBE0-D3(BJ)": 9.85, "r²SCAN-D4": 9.77, "B2GP-PLYP-D3(BJ)": 9.73, "CCSD(T)": 9.97}], "agreement": {"margin": 0.05, "all methods": {"on_each_member's_sign": {"agree": 6, "disagree": 0}, "on_each_pair's_order": {"agree": 11, "disagree": 1, "too_close_to_tell": 3}}, "PBE0-D3(BJ) against ωB97M-V": {"on_each_member's_sign": {"agree": 6, "disagree": 0}, "on_each_pair's_order": {"agree": 12, "disagree": 0, "too_close_to_tell": 3}, "mean_difference": -0.105, "mean_absolute_difference_as_percent_of_the_mean_size": 1.4, "mean_absolute_difference_in_changes_between_members_as_percent_of_their_mean_size": 22.8}, "r²SCAN-D4 against ωB97M-V": {"on_each_member's_sign": {"agree": 6, "disagree": 0}, "on_each_pair's_order": {"agree": 12, "disagree": 1, "too_close_to_tell": 2}, "mean_difference": -0.095, "mean_absolute_difference_as_percent_of_the_mean_size": 1.7, "mean_absolute_difference_in_changes_between_members_as_percent_of_their_mean_size": 38.9}, "B2GP-PLYP-D3(BJ) against ωB97M-V": {"on_each_member's_sign": {"agree": 6, "disagree": 0}, "on_each_pair's_order": {"agree": 13, "disagree": 0, "too_close_to_tell": 2}, "mean_difference": -0.188, "mean_absolute_difference_as_percent_of_the_mean_size": 1.8, "mean_absolute_difference_in_changes_between_members_as_percent_of_their_mean_size": 18.2}, "CCSD(T) against ωB97M-V": {"on_each_member's_sign": {"agree": 6, "disagree": 0}, "on_each_pair's_order": {"agree": 14, "disagree": 0, "too_close_to_tell": 1}, "mean_difference": -0.0667, "mean_absolute_difference_as_percent_of_the_mean_size": 0.6, "mean_absolute_difference_in_changes_between_members_as_percent_of_their_mean_size": 7.6}}}, {"quantity": "the threshold at 0 K of dissociative attachment, with the electron on what remains, in eV", "methods_and_checks": ["A threshold is the least energy that an electron has to bring for the parts at rest, with no barrier or resonance calculated, and a negative one means that the step gives out energy. Single points in PySCF, in a triple-zeta basis with diffuse functions (quadruple zeta for CCSD(T)), on ωB97X-D3(BJ) structures, with a shared spin–orbit shift and, unless the value is vertical, zero-point energy. A member may never have been made. Each ion has the lowest form that any start reached. Other isomers weren't searched for, and may lie lower. Thresholds of attachment aren't checked against measurements."], "members": [{"member": "e⁻ + WH → W⁻ + H", "ωB97M-V": 1.81, "PBE0-D3(BJ)": 1.99, "r²SCAN-D4": 2.11, "B2GP-PLYP-D3(BJ)": 1.84, "CCSD(T)": 1.71}, {"member": "e⁻ + WHCl → WCl⁻ + H", "ωB97M-V": 1.35, "PBE0-D3(BJ)": 1.54, "r²SCAN-D4": 1.67, "B2GP-PLYP-D3(BJ)": 1.42, "CCSD(T)": 1.29}, {"member": "e⁻ + WHCl2 → WCl2⁻ + H", "note": "The methods disagree on the spin of WCl2⁻: the sextet is lower in PBE0-D3(BJ) and r²SCAN-D4, by up to 0.41 eV. The relaxed WCl2⁻ is taken as the quartet in every method.", "ωB97M-V": 0.86, "PBE0-D3(BJ)": 1.1, "r²SCAN-D4": 1.31, "B2GP-PLYP-D3(BJ)": 0.91, "CCSD(T)": 0.88}, {"member": "e⁻ + WHCl3 → WCl3⁻ + H", "ωB97M-V": 0.98, "PBE0-D3(BJ)": 0.94, "r²SCAN-D4": 1.14, "B2GP-PLYP-D3(BJ)": 1.06, "CCSD(T)": 0.94}, {"member": "e⁻ + WHCl4 → WCl4⁻ + H", "ωB97M-V": -0.47, "PBE0-D3(BJ)": -0.29, "r²SCAN-D4": -0.03, "B2GP-PLYP-D3(BJ)": -0.22, "CCSD(T)": -0.35}, {"member": "e⁻ + WHCl5 → WCl5⁻ + H", "ωB97M-V": -2.34, "PBE0-D3(BJ)": -1.99, "r²SCAN-D4": -1.68, "B2GP-PLYP-D3(BJ)": -1.94, "CCSD(T)": -2.1}], "agreement": {"margin": 0.05, "all methods": {"on_each_member's_sign": {"agree": 5, "disagree": 0, "too_close_to_tell": 1}, "on_each_pair's_order": {"agree": 14, "disagree": 1}}, "PBE0-D3(BJ) against ωB97M-V": {"on_each_member's_sign": {"agree": 6, "disagree": 0}, "on_each_pair's_order": {"agree": 14, "disagree": 1}, "mean_difference": 0.183, "mean_absolute_difference_as_percent_of_the_mean_size": 15.1, "mean_absolute_difference_in_changes_between_members_as_percent_of_their_mean_size": 8.1}, "r²SCAN-D4 against ωB97M-V": {"on_each_member's_sign": {"agree": 5, "disagree": 0, "too_close_to_tell": 1}, "on_each_pair's_order": {"agree": 14, "disagree": 1}, "mean_difference": 0.388, "mean_absolute_difference_as_percent_of_the_mean_size": 29.8, "mean_absolute_difference_in_changes_between_members_as_percent_of_their_mean_size": 11.7}, "B2GP-PLYP-D3(BJ) against ωB97M-V": {"on_each_member's_sign": {"agree": 6, "disagree": 0}, "on_each_pair's_order": {"agree": 15, "disagree": 0}, "mean_difference": 0.147, "mean_absolute_difference_as_percent_of_the_mean_size": 11.3, "mean_absolute_difference_in_changes_between_members_as_percent_of_their_mean_size": 9.3}, "CCSD(T) against ωB97M-V": {"on_each_member's_sign": {"agree": 6, "disagree": 0}, "on_each_pair's_order": {"agree": 15, "disagree": 0}, "mean_difference": 0.03, "mean_absolute_difference_as_percent_of_the_mean_size": 7.4, "mean_absolute_difference_in_changes_between_members_as_percent_of_their_mean_size": 8.7}}}]}